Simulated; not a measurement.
{"film": "amorphous In–Ga–Zn oxide (In:Ga:Zn = 1:1:4)", "defect": "one added H", "method": "Plane-wave PAW DFT in VASP 6.6.1, with the potentials In_d, Ga_d_GW, Zn, O and H, at 450 eV, in a periodic amorphous cell of about 72 metal atoms, made self-consistent at the one k-point (¼, ¼, ¼). Each run begins with a rough one in PBEsol, which in a charged cell gives a BRMIX warning, as it starts from neutral atoms. Every run is a single point at a structure that r²SCAN relaxed in our DFT code, in a cell that a learned potential had quenched. A defect's structure is a minimum from a search about one site. It needn't be the lowest there, nor its charge the stable one. The cell has one defect for about 100 O, and a uniform background cancels any charge. Its O are matched to the perfect film's by the least movement, which also names any vacant site, and a distance from the defect is from the nearest of that site and its H. The O K edge is the absorption of X-rays by one O's 1s electron, in the dipole approximation, as the mean of three polarisations. The cell is made self-consistent, without spin, with a whole 1s electron or half of one taken from that O and from the cell, in the meta-GGA r²SCAN or LAK. With that density held, the empty levels are found at four special k-points. A line's energy is its level, plus the cost in total energy of the whole hole in the same functional, plus one constant for each method, which puts crystalline ZnO's highest peak at 537.6 eV, the median of seven published spectra, which span 1.1 eV. Lines are Gaussians, 1 eV wide at half height, and there are no vibrations or excitations of a second electron. Everything is for 528 to 548 eV. The edge is where the cross-section first reaches 0.25 Mb, the mean energy is weighted by it, and a peak is a maximum that stands out by 3% of the highest. An initial-state shift is the depth of r²SCAN's 1s level with no hole, less the mean in the perfect cell. For that, the levels of the half of the atoms that lie furthest from the defect are aligned with the perfect cell's. The O is the hydroxyl's, or at a vacancy the one within 4 Å whose level the vacancy changes most, up or down. It's compared with the O at the same site of the perfect film. A film's spectrum would be the mean over all its O. The initial-state shifts aren't corrected for the charged defect's periodic images or background. In, Ga and Zn count as bonded to O within 2.65, 2.35 and 2.5 Å, and to H within 2.45, 2.2 and 2.25, and H to O within 1.3.", "film's_making": "The film is modelled by 6 cubic, periodic and stoichiometric cells of 156 atoms, with no surface and no hydrogen of their own. A learned potential cooled each from a melt, at 10 K/ps from 1,900 to 700 K, at no pressure. 2 more of this film's cells were dropped for beginning to crystallise. r²SCAN relaxed the cells to zero pressure, though a cube keeps a shear stress of about 1 GPa, and aged them: it put a vacancy (neutral, and +2) or a proton at each O, or a hydride beside each metal atom, relaxed, undid that and relaxed again, and kept any form that was over 0.04 eV lower with no O–O or metal–metal bond. A wider search can still find lower ones. A sputtered or ALD film isn't made so, and its structure may differ.", "known_errors": "At three sites in r²SCAN with a whole hole, a 3×3×3 mesh in place of the four k-points changed the cross-section by 1% on average, and moved the edge and peaks by at most 0.1 eV, though a faint peak can come or go. No larger cell was tried, and no second code has repeated a spectrum.", "lab_check": "Six measured peaks of crystalline β-Ga₂O₃, In₂O₃ and Mg(OH)₂ were compared with our nearest ones. On the scale that we had fixed beforehand, from the highest peaks of ZnO and MgO, r²SCAN's with a whole hole were 1.0 eV off on average, or 30% of the peaks' spacing, which misses our bar of 15%. That matched different peaks of MgO, so after seeing the spectra we set the scale here on ZnO alone. On it the miss is 0.5 eV (15%) with a whole hole in either functional, which is no fresh test. Half a hole does as well on the oxides, but gives no separate first peak in the hydroxide. The heights weren't checked, and we found no measured spectrum of a film like these or of a defect.", "series": "O K edges: added H atoms in amorphous In–Ga–Zn oxide (In:Ga:Zn = 1:1:4)", "cell": {"name": "cell 1, site 83", "atoms_with_no_defect": "In12 Ga12 Zn48 O84", "side_Å": 12.49, "film's_density_g/cm³": 5.7}, "charge": "+1", "hydrogen_is": "a hydroxyl", "atoms_within_4_Å_of_the_defect_or_described_below,_by_their_numbers_in_this_cell,_xyz_in_Å": "H 156: 0.00 0.00 0.00; O 111: 0.64 -0.25 0.74; O 117: -1.19 0.50 -0.98; Zn 35: 0.06 1.31 1.95; Ga 21: 0.63 -2.12 0.95; Ga 23: -2.06 -1.13 -1.41; Zn 71: 2.65 0.67 0.38; O 82: -2.07 0.92 1.74; O 83: 0.98 -2.79 -0.73; O 137: 0.00 2.97 0.83; O 125: -1.11 -2.51 1.41; Zn 57: 0.42 2.93 -1.09; O 118: 2.27 2.05 -1.09; In 3: -2.97 1.32 -0.08; O 128: 1.34 -0.79 -2.88; Zn 54: -1.21 1.05 -2.87; O 96: 2.10 1.74 1.87; Zn 43: -2.53 -1.07 1.87; O 84: 3.24 -0.86 -0.65; O 77: -3.29 -0.93 -0.06; Ga 17: 2.28 -1.98 -1.79; O 88: 0.31 2.19 -2.90; O 130: -1.82 -2.94 -1.55; In 0: 2.35 1.00 -2.90; O 85: -2.21 -0.68 -3.19; O 94: 1.89 -2.78 2.12", "about_this_form": ["The film doesn't go back once this defect is undone, so its changes include a lasting rearrangement."], "O": "atom 111", "is": "a hydroxyl's O", "neighbours_(and_how_many_O_each_metal_has)": "Ga at 1.88 Å (4 O), Zn at 2.05 Å (5 O), Zn at 2.24 Å (5 O); H at 1.010 Å", "from_the_defect_Å": 1.01, "in_the_perfect_film": "Ga at 1.81 Å (4 O), Zn at 1.86 Å (4 O), Zn at 2.03 Å (5 O)", "moved_from_there_Å": 0.62, "initial-state_shift_in_r²SCAN_eV": 0.85, "of_which_the_change_from_the_perfect_film_eV": 1.2, "absorption_in_the_perfect_film": {"cross-section_in_Mb_at_every_0.5_eV_from_528_eV": {"r²SCAN, whole hole": "0.00 0.00 0.00 0.00 0.00 0.01 0.04 0.10 0.20 0.33 0.50 0.67 0.78 0.92 1.11 1.18 1.15 1.00 0.78 0.62 0.63 0.70 0.71 0.61 0.46 0.38 0.38 0.41 0.38 0.38 0.41 0.42 0.40 0.41 0.44 0.45 0.40 0.36 0.32 0.31 0.30", "r²SCAN, half a hole": "0.00 0.00 0.00 0.00 0.01 0.03 0.07 0.13 0.22 0.33 0.43 0.52 0.61 0.81 1.02 1.15 1.21 1.20 1.03 0.89 0.91 0.96 0.93 0.78 0.59 0.51 0.53 0.50 0.49 0.52 0.53 0.49 0.47 0.49 0.52 0.50 0.46 0.40 0.37 0.36 0.35", "LAK, whole hole": "0.00 0.00 0.00 0.00 0.00 0.02 0.05 0.12 0.22 0.35 0.52 0.68 0.79 0.93 1.11 1.15 1.08 0.92 0.73 0.60 0.61 0.68 0.70 0.59 0.45 0.37 0.36 0.39 0.37 0.36 0.40 0.41 0.39 0.39 0.43 0.43 0.38 0.35 0.32 0.31 0.30"}, "peaks_in_eV_(and_Mb)": {"r²SCAN, whole hole": "535.6 (1.18), 538.8 (0.72), 541.5 (0.41), 545.3 (0.45)", "r²SCAN, half a hole": "536.2 (1.22), 538.6 (0.97), 542.8 (0.53), 545.1 (0.52)", "LAK, whole hole": "535.3 (1.15), 538.8 (0.70), 545.2 (0.44)"}, "edge_eV": {"r²SCAN, whole hole": 532.21, "r²SCAN, half a hole": 532.16, "LAK, whole hole": 532.14}, "mean_energy_eV": {"r²SCAN, whole hole": 538.66, "r²SCAN, half a hole": 538.99, "LAK, whole hole": 538.59}}, "absorption_with_the_defect": {"cross-section_in_Mb_at_every_0.5_eV_from_528_eV": {"r²SCAN, whole hole": "0.00 0.00 0.00 0.00 0.00 0.00 0.00 0.00 0.00 0.02 0.06 0.13 0.25 0.41 0.61 0.74 0.80 0.89 1.02 1.15 1.21 1.17 1.10 1.19 1.42 1.44 1.11 0.71 0.50 0.41 0.36 0.35 0.36 0.37 0.37 0.34 0.31 0.30 0.31 0.34 0.38", "r²SCAN, half a hole": "0.00 0.00 0.00 0.00 0.00 0.00 0.00 0.00 0.01 0.04 0.08 0.14 0.24 0.36 0.48 0.56 0.62 0.70 0.81 0.97 1.07 1.01 0.91 0.99 1.17 1.46 1.63 1.51 1.25 0.92 0.68 0.58 0.55 0.53 0.48 0.43 0.40 0.39 0.41 0.44 0.44", "LAK, whole hole": "0.00 0.00 0.00 0.00 0.00 0.00 0.00 0.00 0.00 0.02 0.06 0.13 0.24 0.39 0.59 0.74 0.80 0.90 1.03 1.14 1.18 1.15 1.10 1.16 1.36 1.39 1.08 0.71 0.50 0.41 0.35 0.33 0.35 0.36 0.37 0.34 0.31 0.30 0.31 0.33 0.37"}, "peaks_in_eV_(and_Mb)": {"r²SCAN, whole hole": "538.0 (1.21), 540.3 (1.48)", "r²SCAN, half a hole": "538.1 (1.07), 541.0 (1.63)", "LAK, whole hole": "538.0 (1.18), 540.3 (1.42)"}, "edge_eV": {"r²SCAN, whole hole": 534.0, "r²SCAN, half a hole": 534.04, "LAK, whole hole": 534.04}, "mean_energy_eV": {"r²SCAN, whole hole": 539.72, "r²SCAN, half a hole": 540.49, "LAK, whole hole": 539.72}}, "change_from_the_perfect_film_eV": {"edge": {"r²SCAN, whole hole": 1.78, "r²SCAN, half a hole": 1.88, "LAK, whole hole": 1.9}, "mean energy": {"r²SCAN, whole hole": 1.07, "r²SCAN, half a hole": 1.5, "LAK, whole hole": 1.13}}, "run_times": ["r²SCAN ground state, with core levels and field gradients, in VASP, 2 runs (156 to 157 atoms): 583 to 739 s each on 16 vCPUs (AMD EPYC).", "r²SCAN single point with a core hole, and its absorption at that density, in VASP, 2 runs (156 to 157 atoms): 2,024 to 2,403 s each on 16 vCPUs (AMD EPYC).", "r²SCAN single point with half a core hole, and its absorption at that density, in VASP, 2 runs (156 to 157 atoms): 1,770 to 1,812 s each on 16 vCPUs (AMD EPYC, Intel Xeon).", "LAK single point with a core hole, and its absorption at that density, in VASP, 2 runs (156 to 157 atoms): 1,620 to 1,998 s each on 16 vCPUs (AMD EPYC, Intel Xeon).", "LAK ground state, with core levels and field gradients, in VASP, 2 runs (156 to 157 atoms): 659 to 746 s each on 16 vCPUs (AMD EPYC, Intel Xeon)."]}